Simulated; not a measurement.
{"formula": "Ce3Tl", "space_group": "Pm-3m", "property": "magnetic ordering temperature, exchange couplings and magnons", "method": {"name": "r²SCAN linear response, with a classical Monte Carlo", "program": "The DFT code and UppASD 6.0.2"}, "notes": ["These values belong to the calculated collinear order, which may well not be the real one, and another order would have others.", "The spins are turned slightly, with all the electrons free to relax, and the energy is mapped on E = −Σ J e·e over pairs of unit vectors, so a positive J favours parallel spins.", "The response is on a k-mesh of 686 points, with 52 empty bands and a smearing of 0.1 eV.", "The Curie–Weiss temperature is much rougher than an ordering temperature, and can have the wrong sign where couplings compete.", "The remaining notes are on the crystal's structure and ground state.", "r²SCAN leaves the 4f electron of trivalent Ce at the Fermi level, which can make an insulator a metal. A partly filled 4f shell has several states in r²SCAN, and a calculation can end in one that is up to 0.1 eV per atom above the lowest.", "r²SCAN can give a metal moments that are too large, or that the real one lacks, and can choose the wrong order."], "caution": "Some of these results are doubtful; see the notes after them.", "structure": {"cell": {"a": 4.906}, "sites": [["Ce", "3c", 0, 0.5, 0.5], ["Tl", "1a", 0, 0, 0]], "relaxed_in": "r²SCAN", "starting_structure": "a measured one from the Crystallography Open Database"}, "values": {"curie_temperature_K": null}, "ground_state": {"method": "r²SCAN", "program": "dft", "energy_above_hull_meV_per_atom": 0, "magnetic_order": "ferromagnetic", "kind_of_order_is_decided_in_this_method": false}, "notes_on_the_results": {"notes": ["Because of the f moments of Ce, none of the figures below is given as a value.", "In this calculation it is a metal. Its spins are Ce 1.64 μB, with what they induce around them. The moment on Tl (0.13 μB) counts as induced, and not as a spin. Spin–orbit coupling is left out, and the functional describes the f moments of Ce badly, so what follows may be far from the truth.", "The chief couplings in meV, each with the first atom's number of such neighbours: Ce–Ce +40.4 (8 at 3.47 Å), −8.7 (2 at 4.91 Å), −0.4 (4 at 4.91 Å), −2.6 (16 at 6.01 Å), −5.9 (8 at 6.94 Å), +2.6 (4 at 6.94 Å), +1.1 (16 at 7.76 Å).", "All of one atom's couplings add up to: Ce +258 meV. The model fades them out between 7 and 14 Å, and each sum is of the faded ones, though the chief couplings are given whole.", "In the model this order is stable against every small turn, so no spiral, canting or other order lies lower.", "In a classical Monte Carlo (UppASD) it orders at 648 K, against 996 K in mean field. Couplings that oppose this order cancel 30% of those that favour it. The Monte Carlo's figure is sensitive to errors in that share. The Curie–Weiss temperature is +996 K.", "Magnons, by UppASD's linear spin-wave theory without anisotropy: their band is 578 meV wide, and the stiffness D of ħω = Dq² is 455 meV Å². That is an exchange stiffness A of 7.6 pJ/m. The higher magnons would be broadened by the electrons' spin flips.", "The remaining notes are on the crystal's structure and ground state.", "Its volume ends 6% smaller than in the measured structure from which it began, which is beyond the usual error.", "The magnetic order is undecided, since the states that were compared may fill their orbitals differently."]}, "run_times": {"this_property": ["r²SCAN single point (4 atoms, 128 k-points, spin-polarised, light settings): 11 s on 4 vCPUs (AMD EPYC).", "r²SCAN single point with exchange couplings (4 atoms, 686 k-points, spin-polarised): 2.5 min on 16 vCPUs (AMD EPYC).", "UppASD, classical Heisenberg Monte Carlo temperature scan with the model's ground state and spin waves (3 spins and 426 couplings per cell, supercells of some thousands of spins): 25 s on 16 vCPUs (AMD EPYC).", "Together these used 48 vCPU-minutes."]}}